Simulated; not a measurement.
{"formula": "MnNi9Sn2", "space_group": "P4/mmm", "property": "magnetic ground state among collinear orders", "method": {"name": "r²SCAN", "program": "dft", "known_error": "On metals of V to Ni other than oxides and halides in our tests, it told rightly whether a magnet has a net moment or is an antiferromagnet in 82 of 96, made strong magnets' net moments 14% too large on average, and gave moments to 13 of 22 that have no magnetic order. Its competing phases and elements may have used any of our builds. Put on one zero, their energies agreed within 0.13 meV per atom in nine of ten, but about one magnetic run in fifty ended in another state."}, "notes": ["The moments are spins alone, and a site's is that within a sphere whose radius is about 0.4 of its atom's shortest bond.", "A label such as Ni1 counts that element's sites, in the structure's order.", "The values with spin–orbit coupling rest on a further run, with no atom moved and the spins started along c. All the others leave it out.", "Moments that are too large can reverse the polarisation's sign, as they do in iron.", "In our tests r²SCAN made most magnetic metals' net moments too large, a few by over half. A weak moment can be several times too large, and even a large one may not be real."], "caution": "Some of these results are doubtful; see the notes after them.", "values": {"magnetic_order": "ferromagnetic", "kind_of_order_is_decided_in_this_method": false, "net_moment_μB_per_formula_unit": 6.72, "magnetisation_T": 0.54, "site_moments_μB": {"Mn": 3.59, "Ni1": 0.73, "Ni2": 0.15, "Ni3": 0.22, "Ni4": 0.53}, "spin_polarisation_at_fermi_level_percent": -49, "with_spin_orbit": {"sizes_of_spin_moments_μB": {"Mn": 3.59, "Ni": {"from": 0.14, "to": 0.73}}, "net_spin_moment_μB_per_formula_unit": 6.65}, "without_it_on_the_same_k_points": {"sizes_of_spin_moments_μB": {"Mn": 3.59, "Ni": {"from": 0.14, "to": 0.73}}, "net_spin_moment_μB_per_formula_unit": 6.66}, "list_of_orders": [{"order": "parallel spins", "energy_meV_per_magnetic_atom": 0}, {"order": "spins opposed in none of the Mn–Mn pairs at 3.66 Å and half at 10.89 Å", "energy_meV_per_magnetic_atom": 1.8}, {"order": "spins opposed in none of the Mn–Mn pairs at 3.66 Å and all at 10.89 Å", "energy_meV_per_magnetic_atom": 3.9}, {"order": "spins opposed in half of the Mn–Mn pairs at 3.66 Å and none at 10.89 Å", "energy_meV_per_magnetic_atom": 52}, {"order": "spins opposed in all of the Mn–Mn pairs at 3.66 Å and all at 10.89 Å", "energy_meV_per_magnetic_atom": 59}]}, "structure": {"cell": {"a": 3.656, "c": 10.89}, "sites": [["Mn", "1a", 0, 0, 0], ["Ni", "1c", 0.5, 0.5, 0], ["Ni", "2e", 0, 0.5, 0.5], ["Ni", "2h", 0.5, 0.5, 0.331], ["Ni", "4i", 0, 0.5, 0.1564], ["Sn", "2g", 0, 0, 0.3274]], "relaxed_in": "r²SCAN", "starting_structure": "a calculated one from the Alexandria database"}, "ground_state": {"method": "r²SCAN", "program": "dft", "energy_above_hull_meV_per_atom": 22}, "notes_on_the_results": {"notes": ["By their coarse meshes of k-points, the list's energies can be several meV off.", "The polarisation is averaged over about 0.1 eV, and is negative since it favours the minority spin.", "The magnetic order is undecided, since the lowest states are too close to rank with confidence. One of them has opposed spins and no net moment, and the values are for another.", "This is the lowest state found from eight collinear starts. The list's distances and energies, per magnetic atom, are from rougher runs with fewer k-points, on the structure relaxed from parallel spins. With the full k-points, and relaxed only where that promised a gain, the best other state of short period (spins opposed in none of the pairs at 3.66 Å and all at 10.89 Å) lies 3.7 meV per magnetic atom higher. An order that turns over less often, as with two layers up and two down, or unevenly, as with one spin in four, lies closer to parallel spins, at +1.9 meV per magnetic atom with the full k-points, but isn't counted as the best other state. The list leaves out further states, from +52 up. The atoms that count as magnetic here are all of the Mn and 5/9 of the Ni."]}}